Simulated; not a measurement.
{"formula": "YRh3B", "space_group": "Pm-3m", "property": "Bader charges", "method": {"name": "r²SCAN, with Bader's analysis of the density", "program": "our DFT code", "known_error": "In our tests on over 100 crystals, our DFT code's and VASP's mean charges of an element differed by 0.01 e in the median, and by about 0.3 e at most, in perchlorates, where our DFT code's match a calculation with all the electrons."}, "notes": ["A Bader charge is not an oxidation state: in a salt it's usually smaller, and in an alloy it also counts how the atoms share the space.", "Our own script averages the atoms' charges, and gives any maximum of the density on a bond between two like atoms of a non-metal or metalloid to those atoms.", "Electrons between the atoms, as in an electride, count as an atom's unless the density has a maximum there."], "caution": "The crystal's structure or ground state is in some doubt; see the notes after the results.", "values": {"mean_charges_e": {"Y": 1.76, "Rh": -0.56, "B": -0.07}, "mean_basin_volumes_Å3": {"Y": 13.3, "Rh": 17.6, "B": 6.6}}, "structure": {"cell": {"a": 4.175}, "sites": [["Y", "1a", 0, 0, 0], ["Rh", "3c", 0, 0.5, 0.5], ["B", "1b", 0.5, 0.5, 0.5]], "relaxed_in": "r²SCAN", "starting_structure": "a measured one from the Crystallography Open Database"}, "ground_state": {"method": "r²SCAN", "program": "our DFT code", "energy_above_hull_meV_per_atom": 0, "magnetic_order": "ferromagnetic", "kind_of_order_is_decided_in_this_method": false}, "notes_on_the_results": {"notes": ["The remaining notes are on the crystal's structure and ground state.", "The magnetic order is undecided, since the lowest states are too close to rank with confidence. DFT often gives a metal weak moments that the real one lacks, so this one's may not be real."]}, "run_times": {"this_property": ["Our DFT code, r²SCAN single point with Bader charges (5 atoms, 1,372 k-points, spin-polarised): 21 s on 4 vCPUs (AMD EPYC)."]}}